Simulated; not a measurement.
{"material": "amorphous Si₆₆Zr₁₉Mg₁₅ oxynitride with 35% N", "nominal_atomic_percent": {"Mg": 5.83, "N": 21.4, "O": 39.75, "Si": 25.64, "Zr": 7.38}, "how_its_cells_were_made": "The learned potential PET-MAD-S 1.6 cooled 6 melts of about 103 atoms (starting temperature 3700 to 4200 K) at 82 to 92 K/ps, with its pressure corrected to DFT's, to 45% of their starting temperature, and then to 300 K in a few ps. VASP, in r²SCAN+rVV10 without spin, then relaxed each glass's atoms and volume at 0 K. Springs kept the hot anions from pairing. So fast a quench leaves more disorder than a real glass has, and the composition may really crystallise or unmix.", "cell": "Number 2 of 6. One cell's values scatter about the glass's.", "atoms_in_the_cell": {"Mg": 6, "N": 22, "O": 41, "Si": 27, "Zr": 7}, "structure": {"method": "A learned potential's quench, last relaxed in r²SCAN+rVV10 by our DFT code.", "cubic_cell_side_angstrom": 10.824, "positions_angstrom": {"Mg": [[3.12, 4.13, 7.97], [2.57, 3.83, 4.08], [9.98, 8.06, 0.36], [2.27, 9.74, 4.31], [9.33, 5.88, 9.0], [9.23, 10.76, 8.89]], "N": [[6.47, 7.06, 8.1], [7.4, 9.19, 0.86], [9.26, 7.3, 7.57], [0.91, 6.71, 6.44], [3.32, 0.27, 5.56], [0.35, 6.58, 10.65], [2.44, 10.48, 0.62], [2.45, 10.8, 8.2], [1.26, 8.09, 8.48], [0.79, 1.45, 6.37], [2.53, 8.49, 2.74], [10.17, 4.1, 9.95], [9.05, 7.27, 2.12], [5.35, 10.62, 10.12], [1.34, 1.76, 10.36], [9.02, 1.51, 3.58], [7.52, 9.31, 8.88], [7.02, 2.5, 5.4], [10.8, 9.71, 7.15], [0.05, 10.05, 10.05], [6.27, 5.39, 5.91], [1.1, 4.07, 5.36]], "O": [[3.21, 6.2, 1.74], [8.26, 4.77, 3.52], [0.19, 10.55, 4.41], [4.29, 4.73, 0.12], [7.0, 8.45, 3.54], [3.46, 5.87, 6.4], [6.84, 0.02, 4.7], [10.17, 6.04, 4.36], [5.83, 7.48, 10.63], [5.06, 4.93, 8.36], [2.6, 5.89, 9.09], [4.59, 2.15, 0.73], [7.68, 8.81, 6.13], [9.63, 3.47, 6.51], [3.35, 2.42, 6.83], [9.02, 0.56, 6.06], [2.61, 8.49, 5.82], [4.38, 6.5, 4.04], [10.08, 4.79, 1.8], [3.76, 7.89, 7.89], [8.49, 7.14, 10.23], [1.9, 6.0, 3.92], [6.45, 3.06, 2.34], [1.63, 4.39, 0.57], [4.54, 1.59, 3.5], [9.96, 1.79, 8.78], [5.59, 0.12, 7.44], [1.11, 3.41, 8.05], [7.78, 4.59, 7.96], [8.66, 2.3, 0.51], [9.11, 9.77, 2.83], [6.49, 3.48, 10.17], [6.21, 0.52, 1.85], [4.68, 9.23, 1.46], [3.95, 2.74, 9.28], [7.54, 1.09, 8.89], [3.26, 3.61, 2.38], [0.11, 0.53, 1.8], [4.33, 3.91, 4.96], [5.22, 8.87, 5.35], [2.89, 7.93, 10.67]], "Si": [[5.9, 10.1, 0.85], [6.7, 9.21, 4.92], [6.41, 5.48, 7.6], [2.42, 1.07, 6.77], [0.15, 4.99, 0.36], [9.38, 5.88, 2.93], [3.04, 6.93, 3.17], [1.04, 9.81, 8.6], [0.39, 3.13, 6.52], [7.75, 8.09, 7.6], [8.09, 8.6, 2.36], [1.71, 7.07, 9.81], [10.03, 0.21, 3.1], [4.67, 5.49, 5.29], [6.43, 10.72, 8.83], [7.27, 8.16, 10.29], [10.59, 0.14, 6.0], [0.77, 5.69, 5.08], [10.77, 7.89, 7.26], [0.34, 2.73, 9.39], [3.09, 9.01, 1.21], [4.94, 3.33, 10.42], [5.38, 1.87, 2.16], [3.07, 4.68, 1.26], [0.87, 0.31, 0.34], [7.99, 1.17, 4.94], [2.54, 7.23, 6.86]], "Zr": [[8.41, 3.01, 2.26], [3.37, 0.87, 10.01], [8.01, 4.24, 5.59], [8.28, 2.91, 9.47], [4.15, 9.62, 6.79], [4.62, 6.7, 9.35], [4.89, 1.93, 5.4]]}}, "density": {"method": "The volume that VASP's r²SCAN+rVV10 gave after the learned potential's quench.", "known_error": "It was 4% from the measured density (root mean square) in 45 oxide glasses and dense films.", "g_per_cm3": 3.28}, "thermal_conductivity": {"method": "Calculated by the harmonic theory of Allen and Feldman, in r²SCAN+rVV10 without spin, by our plane-wave PAW DFT code. That relaxed the cell's atoms again at its volume, to 0.003 eV/Å, and found its force constants by perturbation theory, at 500 eV and Γ. They were interpolated to 4×4×4 wavevectors, with the long-ranged forces of the Born charges. A mode's diffusivity sums its couplings to the others by the heat flux, and we gave that sum's delta function a Gaussian's standard deviation of 1.4 meV, which is four spacings of the lower half of the modes. The modes have Bose–Einstein statistics, and the structure is frozen at every temperature. Anharmonicity, the long free paths of sound waves, any electrons' heat and a film's interfaces are left out.", "known_error": "It usually reads low, and it failed its check on films. For about 55 bulk oxide glasses at room temperature, it gave a median 0.8 of the measured value, and 0.65 to 1.1 for eight in ten. About a quarter of those were measured as diffusivities, which we multiplied by our own heat capacities. For 19 oxide and nitride films the median was 0.8 too, but that range was 0.5 to 1.6, and it predicted the changes between one laboratory's films no better than assuming none. In–Zn and In–Ga–Zn oxides read 0.45 to 0.75, and no oxide of Hf or Zr could be checked. Other temperatures are nearly unchecked, and the cold values can be much lower still, as Si₃N₄'s was at 100 K.", "at_300_k_w_per_m_k": 0.97, "along_x_y_and_z_at_300_k_w_per_m_k": [0.92, 0.919, 1.07], "by_temperature_w_per_m_k": {"100 K": 0.439, "150 K": 0.637, "200 K": 0.781, "250 K": 0.889, "300 K": 0.97, "400 K": 1.08, "500 K": 1.15, "600 K": 1.19}}, "dielectric_response": {"method": "Perturbation theory in r²SCAN+rVV10 by our DFT code, on a shifted 2×2×2 mesh, with the ions' part from the harmonic modes at Γ. One soft mode can dominate that part in a cell.", "known_error": "These weren't themselves checked against measurements. In 356 oxide cells both constants were a median 2% above those of a method in VASP, whose static constant erred by about 25% against measured oxides. That one was 1.6 to 1.8 times too high for five of nine films with much La or Zr, and only 0.4 to 0.6 of the four highest measured constants, those of Nb₂O₅, SrTa₂O₆, LaLuO₃ and a bismuth borate.", "electronic_dielectric_constant": 3.4, "static_dielectric_constant": 9.61, "mean_born_charges_e": {"Mg": 2.12, "N": -2.36, "O": -2.01, "Si": 3.33, "Zr": 4.54}}, "run_times": ["r²SCAN+rVV10 relaxation, perturbation theory with a field and Allen–Feldman sums in our DFT code (103 atoms): 509 s on 16 vCPUs (AMD EPYC)."]}